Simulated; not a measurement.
{"formula": "CsCdAuS2", "space_group": "Cmme", "property": "the band gap in LAK, TASK, mTASK or HLE17, semilocal stand-ins for a hybrid", "method": {"name": "a meta-GGA made for gaps, starting from the crystal as relaxed in r²SCAN+rVV10", "program": "VASP 6.6.1", "settings": {"functional": "mTASK"}, "run_in": "mTASK", "in_general": "Each meta-GGA is self-consistent on the ground state's structure and magnetic order, without spin–orbit coupling. In our tests against measured gaps, mean errors for s–p semiconductors and wide-gap insulators were: TASK +0.1 and −0.5 eV, mTASK +0.4 and +0.5, LAK −0.2 and −2.4, HLE17 −0.3 and −1.7, and r²SCAN −0.6 and −2.5. All were low for oxides with empty d shells, and TASK averaged −0.7 in oxides and fluorides. VASP gives the levels, and our own scripts find the band edges. Any check in GPAW calls Libxc through a wrapper of our own for LAK and HLE17, and makes some of its PAW files afresh."}, "values": {"band_gap_in_mTASK_in_eV": 3.88, "excess_of_the_least_direct_gap_over_the_band_gap_in_mTASK_in_eV": 0.15}, "structure": {"cell": {"a": 6.532, "b": 13.949, "c": 6.056}, "sites": [["Cs", "4g", 0, 0.25, 0.2713], ["Cd", "4a", 0.25, 0, 0], ["Au", "4d", 0, 0, 0.5], ["S", "8m", 0, 0.1103, 0.7869]], "relaxed_in": "r²SCAN+rVV10", "starting_structure": "a measured one from the Crystallography Open Database"}, "notes_on_the_results": {"notes": ["Band gap in mTASK, by VASP, on the structure that r²SCAN+rVV10 gave: 3.88 eV, indirect, from the zone-boundary point k = (0, 1, 0.5) to a point near k = (0, 0, 0.13). The least direct gap is 4.03 eV, at the zone-boundary point k = (0, 0, 0.5). Here k is in the reciprocal axes of the conventional cell.", "Band gap in r²SCAN+rVV10 itself, by our DFT code in the ground state: 2.53 eV, indirect, from the zone-boundary point k = (0, 0, 0.5) to a point near k = (0, 0, 0.11)."]}, "run_times": {"this_calculation": ["VASP, mTASK ground state and band-edge search (10 atoms, 36 k-points): 7.9 min on 16 vCPUs (Intel Xeon)."]}}